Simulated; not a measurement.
{"material": "amorphous SiO₂/largely crystalline HfO₂ with an oxide layer of 50% La and 50% Li", "family": "dipole layers between amorphous silica and largely crystalline hafnia", "design": {"dopant": "La", "codopant": "Li", "share": 50}, "added_cations_1e14_per_cm2": {"La": 3.63, "Li": 3.63}, "method": "Learned potentials made this structure. NEP89 quenched the two films, and PET-MAD relaxed them, and then, with every mass set to 25 u, melted the middle of the stack at 5000 K, held it at 3200 K for 4.5 ps, cooled it to 1400 K in 9 ps and then to 100 K, and relaxed it. r²SCAN at 500 eV (PAW, Γ point, dipole correction) then relaxed it for up to 12 steps, towards 0.12 eV/Å. Atoms tagged 0 stayed where the potentials put them, and those tagged 2 moved as one body. The undoped stacks' and crystalline oxides' values were calculated beforehand in the DFT code, with the same PAW files. A threshold shift is the vacuum step of a blank, which is the same stack with a layer of HfO₂, less this stack's.", "check_against_measurements": "This method missed its check: for six elements, differences between mean shifts were 0.32 V off, where 0.25 was allowed and predicting no change gives 0.44. That supports a large change's direction, and not its size. The other quantities are unchecked. No measured shift was compared for Li.", "limits": "There is no silicon channel, gate metal or fixed charge, and the layer was put at the interface by hand. The potentials have no explicit long-range electrostatics. PET-MAD's energies favour large dipoles more than r²SCAN's do, so it probably exaggerates differences between layers. The slab's free faces can set its gap. The melt's height is fixed by an assumed volume for each oxide, which the added thickness mostly repeats.", "note": "This is one small glass. Its step scatters from glass to glass by 0.6 to 1.2 V, depending on the layer, so only the mean of many is a prediction. A state's shares are as the DFT code divides it among the atoms, and another division would give other shares.", "zero_of_the_shifts": "The blank only adds HfO₂ to HfO₂, which should shift nothing, yet its vacuum step lies 0.26 ± 0.05 V from that of the stack with no layer, for an unknown cause. So the zero of these shifts is unsure by about that much, and those from the blank were mostly more negative than the measured ones.", "threshold_shift_of_all_cells_V": {"mean": -0.989, "standard_error": 0.079, "cells": 128, "mean_from_the_stack_with_no_layer": -0.724}, "r2SCAN": {"vacuum_step_hafnia_less_silica_eV": 0.127, "slab_gap_eV": 4.042, "highest_filled_state_shares": {"O": 0.95, "Si": 0.0, "Hf": 0.05, "Li": 0.0, "La": 0.0}, "lowest_empty_state_shares": {"O": 0.66, "Si": 0.25, "Hf": 0.02, "Li": 0.02, "La": 0.05}, "threshold_shift_V": -0.923, "largest_force_left_eV_per_angstrom": 0.079, "dopants": {"La": {"effective_coordination_number": 4.59, "oxygen_bond_angstrom": 2.379, "share_of_its_oxygens_on_Si": 0.24, "share_of_its_oxygens_on_Hf": 0.82}, "Li": {"effective_coordination_number": 3.11, "oxygen_bond_angstrom": 1.918, "share_of_its_oxygens_on_Si": 0.29, "share_of_its_oxygens_on_Hf": 0.71}}, "Si_O_Si_bridges": 45, "oxygens_on_one_Si": 6, "O_O_bonds": 0}, "structure_from_the_learned_potentials": {"cell_angstrom": [10.5, 10.5, 28.0], "elements": "O Si O O Si O O O Si O O O Si Si O O Si O O Si Si Si O O O O O O O Si Si O O Si O Si Si O Si O O O O O O O Si O O Si O Si O Si O Si O O O Si O O O Si O O Si Si O O O O O O Hf O O Hf O Hf O Hf O O Hf O O O O O O Hf O O Hf Hf O O Hf O Hf O O O O O O Hf Hf Hf O Hf O Hf Hf O Hf O O O O Hf O O O Hf Hf O O Hf O O O Hf O O Hf O O O Hf O O O Li O O La O O La La Li Li O La O O O Li", "tags": "1110100111100111100000000110110111001101000010001111101001101001000010112221222212112121221121211111221121111122211211221122122112221211122212211111111111111111", "positions_angstrom": [[0.366, 6.546, 14.508], [0.746, 8.774, 10.934], [5.923, 6.082, 8.948], [5.727, 4.44, 7.118], [6.186, 8.159, 10.83], [9.86, 3.636, 5.718], [4.069, 10.345, 7.456], [7.586, 7.732, 10.114], [0.552, 1.771, 11.802], [6.779, 3.756, 9.413], [6.07, 7.465, 12.285], [3.89, 1.062, 5.114], [5.192, 7.603, 5.902], [5.926, 0.718, 10.687], [0.741, 4.914, 9.841], [3.125, 5.984, 9.12], [1.492, 6.184, 9.142], [2.062, 2.992, 5.467], [9.553, 6.292, 5.876], [6.739, 4.906, 8.275], [4.602, 10.347, 5.911], [10.162, 10.208, 6.344], [0.714, 2.523, 7.654], [4.682, 3.587, 5.03], [3.867, 2.398, 7.372], [6.916, 9.874, 14.876], [2.113, 1.368, 12.123], [0.279, 1.008, 5.546], [8.787, 2.091, 8.888], [8.568, 8.641, 9.195], [3.622, 2.554, 5.753], [1.133, 7.478, 10.02], [4.517, 0.65, 11.501], [6.612, 6.596, 13.589], [6.201, 0.14, 6.079], [4.479, 6.776, 8.746], [9.659, 5.911, 13.624], [0.451, 1.588, 10.145], [4.22, 1.172, 8.398], [3.08, 1.268, 9.525], [7.399, 4.626, 5.142], [4.439, 8.884, 5.204], [8.222, 4.952, 7.589], [5.248, 6.187, 5.107], [5.65, 1.091, 9.135], [1.017, 6.368, 7.583], [5.783, 4.693, 5.525], [9.318, 7.638, 8.211], [0.649, 3.398, 12.074], [10.375, 4.498, 11.163], [6.571, 9.768, 11.021], [2.938, 0.578, 10.99], [0.696, 8.498, 12.502], [8.778, 4.847, 6.042], [8.277, 6.816, 13.61], [7.301, 9.563, 6.581], [8.658, 9.953, 5.803], [9.913, 0.952, 12.5], [2.086, 9.72, 10.686], [10.303, 7.266, 6.967], [7.184, 1.733, 11.046], [10.142, 0.188, 7.898], [4.367, 7.405, 7.272], [7.934, 2.846, 10.041], [7.586, 9.566, 8.184], [0.325, 8.695, 6.313], [10.347, 1.604, 8.665], [0.586, 2.57, 6.038], [8.941, 3.824, 10.823], [6.732, 8.081, 6.179], [9.714, 9.276, 10.267], [4.821, 7.947, 9.935], [8.729, 9.481, 20.956], [5.23, 6.758, 21.155], [1.73, 8.233, 22.541], [6.666, 2.67, 14.867], [3.472, 1.837, 22.965], [10.476, 0.396, 21.435], [5.223, 4.229, 20.958], [10.476, 5.645, 21.442], [6.066, 8.256, 17.56], [5.232, 8.232, 22.545], [3.38, 5.444, 19.317], [9.501, 10.164, 16.775], [6.978, 0.394, 21.442], [6.012, 5.135, 13.547], [6.976, 1.834, 22.97], [3.419, 4.623, 14.664], [10.48, 9.528, 22.908], [1.728, 6.758, 21.153], [9.387, 4.433, 14.196], [8.758, 3.85, 18.834], [1.726, 1.509, 21.149], [10.457, 5.296, 19.363], [8.724, 2.981, 22.546], [1.801, 9.43, 18.824], [9.275, 4.644, 17.079], [3.569, 8.235, 18.902], [5.167, 9.025, 15.509], [4.908, 5.555, 17.202], [1.724, 2.98, 22.542], [6.983, 9.528, 22.918], [3.427, 2.904, 19.114], [4.029, 9.219, 13.941], [3.479, 7.088, 22.965], [3.518, 0.278, 19.297], [1.785, 2.698, 17.115], [5.068, 4.1, 18.74], [10.499, 1.382, 17.323], [3.047, 6.721, 17.64], [10.476, 1.834, 22.966], [3.478, 5.645, 21.44], [8.729, 6.759, 21.154], [3.403, 1.546, 17.609], [1.589, 4.044, 18.851], [8.726, 1.511, 21.153], [8.442, 3.326, 15.663], [8.633, 7.516, 16.811], [3.482, 9.531, 22.916], [10.481, 7.086, 22.969], [10.146, 5.807, 12.061], [6.968, 6.444, 17.186], [5.235, 9.479, 20.96], [5.228, 1.507, 21.156], [6.79, 3.165, 19.007], [8.731, 8.232, 22.543], [6.977, 5.644, 21.443], [1.694, 5.283, 17.206], [8.53, 2.193, 17.431], [3.477, 0.395, 21.439], [6.967, 4.277, 22.919], [1.734, 9.48, 20.955], [1.154, 7.791, 18.009], [5.224, 2.982, 22.544], [7.13, 5.721, 19.058], [0.044, 10.464, 19.262], [5.16, 9.527, 18.807], [8.718, 4.231, 20.961], [6.981, 7.084, 22.97], [1.724, 4.229, 20.959], [5.29, 4.174, 15.275], [10.469, 4.276, 22.915], [3.473, 4.28, 22.916], [6.905, 10.494, 19.246], [6.964, 1.549, 18.132], [3.46, 7.713, 15.965], [7.053, 4.862, 16.013], [8.994, 8.992, 14.977], [0.008, 2.716, 18.966], [1.82, 0.201, 17.261], [2.563, 7.588, 13.806], [1.297, 4.065, 15.17], [6.516, 1.022, 14.249], [8.725, 0.162, 11.418], [4.777, 2.909, 16.931], [8.76, 9.027, 18.631], [10.229, 2.24, 15.508], [4.741, 10.496, 17.002], [6.18, 7.276, 15.02], [10.43, 6.225, 17.546]]}, "structure_after_r2SCAN": {"cell_angstrom": [10.5, 10.5, 28.0], "elements": "O Si O O Si O O O Si O O O Si Si O O Si O O Si Si Si O O O O O O O Si Si O O Si O Si Si O Si O O O O O O O Si O O Si O Si O Si O Si O O O Si O O O Si O O Si Si O O O O O O Hf O O Hf O Hf O Hf O O Hf O O O O O O Hf O O Hf Hf O O Hf O Hf O O O O O O Hf Hf Hf O Hf O Hf Hf O Hf O O O O Hf O O O Hf Hf O O Hf O O O Hf O O Hf O O O Hf O O O Li O O La O O La La Li Li O La O O O Li", "tags": "1110100111100111100000000110110111001101000010001111101001101001000010112221222212112121221121211111221121111122211211221122122112221211122212211111111111111111", "positions_angstrom": [[0.107, 6.693, 14.386], [0.696, 8.818, 10.908], [5.913, 6.073, 8.957], [5.727, 4.44, 7.118], [6.153, 8.249, 10.714], [9.86, 3.636, 5.718], [4.069, 10.345, 7.456], [7.567, 7.742, 10.084], [0.545, 1.8, 11.786], [6.772, 3.75, 9.393], [5.886, 7.631, 12.15], [3.89, 1.062, 5.114], [5.192, 7.603, 5.902], [5.93, 0.784, 10.656], [0.773, 4.919, 9.823], [3.121, 6.009, 9.142], [1.49, 6.211, 9.146], [2.062, 2.992, 5.467], [9.553, 6.292, 5.876], [6.739, 4.906, 8.275], [4.602, 10.347, 5.911], [10.162, 10.208, 6.344], [0.714, 2.523, 7.654], [4.682, 3.587, 5.03], [3.867, 2.398, 7.372], [6.772, 10.021, 14.52], [2.11, 1.412, 12.103], [0.279, 1.008, 5.546], [8.784, 2.082, 8.881], [8.562, 8.648, 9.182], [3.622, 2.554, 5.753], [1.114, 7.518, 10.002], [4.536, 0.703, 11.482], [6.436, 6.721, 13.392], [6.201, 0.14, 6.079], [4.479, 6.776, 8.746], [9.47, 6.062, 13.429], [0.469, 1.618, 10.13], [4.22, 1.172, 8.398], [3.078, 1.232, 9.519], [7.399, 4.626, 5.142], [4.439, 8.884, 5.204], [8.222, 4.952, 7.589], [5.248, 6.187, 5.107], [5.658, 1.155, 9.106], [1.017, 6.368, 7.583], [5.783, 4.693, 5.525], [9.318, 7.638, 8.211], [0.617, 3.437, 12.063], [10.366, 4.538, 11.126], [6.603, 9.836, 10.886], [2.944, 0.579, 11.007], [0.518, 8.586, 12.462], [8.778, 4.847, 6.042], [8.097, 6.961, 13.336], [7.301, 9.563, 6.581], [8.658, 9.953, 5.803], [9.897, 0.965, 12.448], [2.074, 9.728, 10.715], [10.303, 7.266, 6.967], [7.188, 1.78, 11.044], [10.142, 0.188, 7.898], [4.367, 7.405, 7.272], [7.941, 2.865, 10.025], [7.586, 9.566, 8.184], [0.325, 8.695, 6.313], [10.347, 1.604, 8.665], [0.586, 2.57, 6.038], [8.947, 3.862, 10.764], [6.732, 8.081, 6.179], [9.689, 9.325, 10.214], [4.812, 8.042, 9.798], [8.443, 9.741, 20.62], [4.944, 7.018, 20.819], [1.444, 8.493, 22.205], [6.382, 2.857, 14.585], [3.186, 2.097, 22.629], [10.19, 0.656, 21.099], [4.937, 4.489, 20.623], [10.19, 5.905, 21.106], [5.889, 8.482, 17.296], [4.946, 8.492, 22.21], [3.107, 5.677, 18.993], [9.315, 10.369, 16.414], [6.692, 0.654, 21.106], [5.816, 5.28, 13.238], [6.69, 2.094, 22.634], [3.162, 5.064, 14.326], [10.194, 9.788, 22.572], [1.442, 7.018, 20.817], [9.142, 4.576, 13.916], [8.483, 4.048, 18.539], [1.44, 1.769, 20.813], [10.179, 5.528, 19.024], [8.438, 3.241, 22.21], [1.533, 9.656, 18.497], [8.952, 4.856, 16.786], [3.306, 8.469, 18.605], [5.029, 9.234, 15.214], [4.666, 5.762, 16.886], [1.438, 3.24, 22.206], [6.697, 9.788, 22.582], [3.162, 3.125, 18.79], [3.898, 9.323, 13.64], [3.193, 7.348, 22.629], [3.247, 0.51, 18.957], [1.513, 2.907, 16.816], [4.792, 4.331, 18.434], [10.26, 1.597, 17.024], [2.781, 6.948, 17.37], [10.19, 2.093, 22.63], [3.192, 5.905, 21.104], [8.443, 7.019, 20.818], [3.148, 1.759, 17.286], [1.307, 4.273, 18.54], [8.44, 1.771, 20.817], [8.155, 3.501, 15.388], [8.422, 7.699, 16.536], [3.196, 9.79, 22.58], [10.195, 7.346, 22.633], [10.117, 5.907, 11.922], [6.748, 6.634, 16.896], [4.949, 9.739, 20.624], [4.942, 1.767, 20.82], [6.497, 3.38, 18.644], [8.445, 8.492, 22.207], [6.691, 5.904, 21.107], [1.441, 5.499, 16.892], [8.265, 2.364, 17.133], [3.191, 0.655, 21.103], [6.681, 4.536, 22.584], [1.448, 9.74, 20.619], [0.924, 8.018, 17.658], [4.938, 3.242, 22.208], [6.836, 5.927, 18.774], [-0.223, 10.712, 18.908], [4.892, 9.752, 18.485], [8.432, 4.491, 20.626], [6.695, 7.344, 22.634], [1.438, 4.489, 20.623], [5.02, 4.418, 14.993], [10.183, 4.536, 22.58], [3.187, 4.54, 22.581], [6.606, 10.769, 18.914], [6.632, 1.783, 17.743], [3.324, 7.945, 15.734], [6.788, 5.06, 15.685], [8.933, 9.145, 14.654], [-0.258, 2.94, 18.662], [1.584, 0.408, 16.915], [2.508, 7.576, 13.652], [1.044, 4.252, 14.911], [6.334, 1.201, 13.972], [8.686, 0.189, 11.378], [4.465, 3.14, 16.57], [8.43, 9.321, 18.279], [9.971, 2.455, 15.216], [4.523, 10.718, 16.663], [5.977, 7.408, 14.799], [10.138, 6.476, 17.199]]}, "run_times": ["melt and quench of 2 cells with the learned potential PET-MAD, 64 runs (160 atoms): 3,018 to 5,734 s each on 4 vCPUs (AMD EPYC, Intel Xeon).", "r²SCAN relaxation, 128 runs (160 atoms): 147 to 932 s each on 16 vCPUs (AMD EPYC, Intel Xeon).", "HSE06 single point, 4 runs (160 atoms): 391 to 880 s each on 16 vCPUs (AMD EPYC, Intel Xeon)."]}